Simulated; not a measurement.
{"formula": "CaScZn2", "space_group": "P4/mmm", "property": "relaxed structure and formation energy", "method": {"name": "r²SCAN", "program": "dft", "known_error": "On alloys and other crystals with few anions or none in our tests, it missed measured formation enthalpies by 0.05 eV per atom and volumes by 1.5% on average. Its competing phases and elements may have used any of our builds. Put on one zero, their energies agreed within 0.13 meV per atom in nine of ten, but about one magnetic run in fifty ended in another state."}, "notes": ["A learned potential took the relaxation's first steps, and DFT finished it. No distortion of lower symmetry was looked for, except any that an order of spins or orbitals brings, so the crystal may be unstable against one.", "The hull is built from a list of measured and predicted phases of these elements, in the same method. Most of those were relaxed by a learned potential and then loosely by DFT, which in a few left the potential's cell as it was.", "In our tests the cohesive energies of 22 transition metals missed by 0.4 eV per atom on average, and a compound carries its elements' errors in proportion.", "The states at the Fermi level are averaged over about 0.1 eV.", "The formation energy is relative to fcc Ca, hcp Sc (ferromagnetic in r²SCAN, unlike the real metal; the moments lower that metal by about 40 meV per Sc atom) and hcp Zn."], "values": {"formation_energy_eV_per_atom": -0.267, "energy_above_hull_meV_per_atom": 62, "cohesive_energy_eV_per_atom": 2.53, "band_gap_eV": 0.0, "states_at_fermi_level_per_eV_per_atom": 0.48, "unenhanced_sommerfeld_coefficient_mJ_per_K2_per_mol_of_atoms": 1.14, "density_g_per_cm3": 4.29, "volume_Å3_per_atom": 20.89, "magnetic_order": "none", "dimensions_of_bonding": 3, "is_polar": false, "nearest_neighbours_Å": {"Ca–Zn": 3.01, "Sc–Zn": 3.01}, "neighbours": {"Ca": "8 Zn at 3.01 Å, 2 Ca at 3.42 Å and 4 Sc at 3.49 Å", "Sc": "8 Zn at 3.01 Å, 2 Sc at 3.42 Å and 4 Ca at 3.49 Å", "Zn": "4 Ca at 3.01 Å and 4 Sc at 3.01 Å"}, "shortest_distances_of_other_pairs_Å": {"Zn–Zn": 3.42}, "lowest_mixture_of_other_formulas": [{"formula": "ScZn", "space_group": "Pm-3m", "share_of_atoms": 0.5, "formation_energy_eV_per_atom": -0.407, "structure_is_from": "the Materials Project"}, {"formula": "CaZn", "space_group": "Pnma", "share_of_atoms": 0.5, "formation_energy_eV_per_atom": -0.252, "structure_is_by_analogy": true}], "energy_above_that_mixture_meV_per_atom": 62}, "structure": {"cell": {"a": 4.942, "c": 3.421}, "sites": [["Ca", "1a", 0, 0, 0], ["Sc", "1c", 0.5, 0.5, 0], ["Zn", "2e", 0, 0.5, 0.5]], "relaxed_in": "r²SCAN", "before_relaxation": {"source": "a calculated one from the Alexandria database", "space_group": "P4/mmm", "cell": {"a": 4.971, "c": 3.455}, "sites": [["Ca", "1a", 0, 0, 0], ["Sc", "1c", 0.5, 0.5, 0], ["Zn", "2e", 0, 0.5, 0.5]]}}, "notes_on_the_results": {"notes": ["Another structure of this formula, one built by analogy with a form of ScMgZn₂, in space group Fm-3m, lies 21 meV per atom above the crystal.", "No lower state came from starting with parallel or opposed spins."]}, "run_times": {"relaxation_and_ground_state": ["The learned potential PET-MAD, first guess at the structure, which DFT may not use (4 atoms): 14 s on 4 vCPUs (Intel Xeon).", "r²SCAN single point, 12 runs: from 4 s (4 atoms, 360 k-points, light settings) to 13 s (8 atoms, 192 k-points, spin-polarised, light settings) on 4 vCPUs, summing to 93 s.", "r²SCAN relaxation (4 atoms, 432 k-points, 4 steps): 9 s on 4 vCPUs (AMD EPYC).", "r²SCAN relaxation (4 atoms, 2,560 k-points, 4 steps): 10 s on 16 vCPUs (Intel Xeon).", "r²SCAN single point with band energies (4 atoms, 504 k-points, bands at 249 k-points): 9 s on 4 vCPUs (Intel Xeon).", "Together these used 11 vCPU-minutes."]}}